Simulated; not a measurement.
{"formula": "WMoTeS3", "space_group": "P3m1", "property": "relaxed structure and formation energy", "method": {"name": "r²SCAN+rVV10", "program": "our DFT code", "known_error": "On layered crystals in our tests, it missed measured formation enthalpies by 0.08 eV per atom and volumes by 1.9% on average. Its competing phases and elements may have used any of our builds. Put on one zero, their energies agreed within 0.13 meV per atom in nine of ten, but about one magnetic run in fifty ended in another state."}, "notes": ["The values with spin–orbit coupling rest on a further run, with no atom moved. All the others leave it out. In our tests on six compounds, our DFT code and VASP differed by 0.01 eV per atom on average in the coupling's effect on the formation energy.", "The hull is built from a list of measured and predicted phases of these elements, in the same method. Most of those were relaxed by a learned potential and then loosely by DFT, which in a few left the potential's cell as it was.", "In our tests the cohesive energies of 22 transition metals missed by 0.4 eV per atom on average, and a compound carries its elements' errors in proportion.", "A label such as W1 counts that element's sites, in the structure's order.", "The formation energy is relative to bcc W, bcc Mo, trigonal Te and orthorhombic S₈."], "caution": "Some of these results are doubtful; see the notes after them.", "values": {"formation_energy_eV_per_atom": -0.718, "energy_above_hull_meV_per_atom": 65, "cohesive_energy_eV_per_atom": 5.07, "band_gap_eV": 0.0, "states_at_fermi_level_per_eV_per_atom": 0.06, "unenhanced_sommerfeld_coefficient_mJ_per_K2_per_mol_of_atoms": 0.13, "density_g_per_cm3": 7.06, "volume_Å3_per_atom": 19.75, "magnetic_order": "none", "formation_energy_with_spin_orbit_eV_per_atom": -0.703, "band_gap_with_spin_orbit_eV": 0.0, "states_at_fermi_level_with_spin_orbit_per_eV_per_atom": 0.06, "dimensions_of_bonding": 2, "is_polar": true, "nearest_neighbours_Å": {"Mo–S": 2.42, "W–S": 2.43, "Mo–Te": 2.68}, "neighbours": {"W1 and W2": "6 S at 2.43 Å and 6 W at 3.25 Å [WS₆ trigonal prism]", "Mo1": "6 S at 2.42 Å and 6 Mo at 3.25 Å [MoS₆ trigonal prism]", "Mo2": "6 Te at 2.68 Å and 6 Mo at 3.25 Å [MoTe₆ trigonal prism]", "Te1 and Te2": "3 Mo at 2.68 Å", "S1, S2, S3 and S6": "3 W at 2.43 Å", "S4 and S5": "3 Mo at 2.42 Å"}, "lowest_mixture_of_other_formulas": [{"formula": "WS2", "space_group": "P6_3/mmc", "share_of_atoms": 0.5, "formation_energy_eV_per_atom": -0.916, "structure_is_from": "the Materials Project"}, {"formula": "MoS2", "space_group": "P6_3/mmc", "share_of_atoms": 0.25, "formation_energy_eV_per_atom": -0.991, "structure_is_from": "the Materials Project"}, {"formula": "MoTe2", "space_group": "P6_3/mmc", "share_of_atoms": 0.25, "formation_energy_eV_per_atom": -0.306, "structure_is_from": "the Materials Project"}], "energy_above_that_mixture_meV_per_atom": 65}, "structure": {"cell": {"a": 3.251, "c": 25.888}, "sites": [["W", "1a", 0, 0, 0], ["W", "1b", "1/3", "2/3", 0.2388], ["Mo", "1a", 0, 0, 0.477], ["Mo", "1b", "1/3", "2/3", 0.7379], ["Te", "1a", 0, 0, 0.6639], ["Te", "1a", 0, 0, 0.8118], ["S", "1a", 0, 0, 0.1795], ["S", "1a", 0, 0, 0.2981], ["S", "1b", "1/3", "2/3", 0.0593], ["S", "1b", "1/3", "2/3", 0.418], ["S", "1b", "1/3", "2/3", 0.5362], ["S", "1b", "1/3", "2/3", 0.9406]], "relaxed_in": "r²SCAN+rVV10", "before_relaxation": {"source": "a calculated one from the Alexandria database", "space_group": "P3m1", "cell": {"a": 3.271, "c": 28.618}, "sites": [["W", "1a", 0, 0, 0], ["W", "1b", "1/3", "2/3", 0.2407], ["Mo", "1a", 0, 0, 0.4847], ["Mo", "1b", "1/3", "2/3", 0.7423], ["Te", "1a", 0, 0, 0.6748], ["Te", "1a", 0, 0, 0.8098], ["S", "1a", 0, 0, 0.1867], ["S", "1a", 0, 0, 0.2947], ["S", "1b", "1/3", "2/3", 0.054], ["S", "1b", "1/3", "2/3", 0.431], ["S", "1b", "1/3", "2/3", 0.5384], ["S", "1b", "1/3", "2/3", 0.946]]}}, "notes_on_the_results": {"notes": ["DFT reaches this structure both by itself and after a learned potential has taken the relaxation's first steps. No distortion of lower symmetry was looked for, except any that an order of spins or orbitals brings, so the crystal may be unstable against one.", "The states at the Fermi level are averaged over about 0.1 eV. Its bands overlap so little that this average may be what gives it most of them, so they and the Sommerfeld coefficient are only rough.", "Through its 6 S, each W shares edges with 6 W. Through its 6 S, Mo1 shares edges with 6 Mo. Through its 6 Te, Mo2 shares edges with 6 Mo.", "The strongest bonds, judged by their lengths, form layers, and the shortest contact between those is S–S at 3.63 Å.", "No lower state came from starting with parallel or opposed spins.", "It has no gap, as the valence and conduction bands overlap, by at least 0.04 eV.", "With spin–orbit coupling it has no gap, as the valence and conduction bands touch. Without it there is none, as they overlap by at least 0.04 eV.", "Its bands, in r²SCAN+rVV10, touch or overlap only slightly, and that functional can close a real gap."]}, "run_times": {"relaxation_and_ground_state": ["The learned potential PET-MAD, first guess at the structure, which DFT may not use (12 atoms): 19 s on 4 vCPUs (AMD EPYC).", "Our DFT code, r²SCAN+rVV10 single point, 9 runs (12 atoms): from 12 s (144 k-points, light settings) to 24 s (288 k-points) on 4 vCPUs (AMD EPYC), summing to 3.1 min.", "Our DFT code, r²SCAN+rVV10 single point, 3 runs (24 atoms, spin-polarised, light settings): from 23 s (121 k-points) to 46 s (144 k-points) on 16 vCPUs (AMD EPYC), summing to 1.7 min.", "Our DFT code, r²SCAN+rVV10 relaxation, 3 runs (12 atoms): from 16 s (450 k-points, 2 steps) to 20 s (225 k-points, 4 steps) on 16 vCPUs (AMD EPYC), summing to 53 s.", "Our DFT code, r²SCAN+rVV10 relaxation, 2 runs (12 atoms, 49 k-points): 16 s (5 steps) and 22 s (6 steps) on 4 vCPUs (AMD EPYC).", "Our DFT code, r²SCAN+rVV10 single point with band energies, 4 runs (12 atoms, 225 k-points): from 11 s (bands at 32 k-points) to 38 s (bands at 387 k-points) on 16 vCPUs, summing to 79 s.", "Our DFT code, r²SCAN+rVV10 single point with density of states (12 atoms, 144 k-points, 1,152-point k-mesh for the density of states): 15 s on 16 vCPUs (AMD EPYC).", "Our DFT code, r²SCAN+rVV10+SOC single point with density of states (12 atoms, 144 k-points, 1,152-point k-mesh for the density of states): 47 s on 16 vCPUs (AMD EPYC).", "Our DFT code, r²SCAN+rVV10+SOC single point with band energies (12 atoms, 144 k-points, bands at 11 k-points): 16 s on 16 vCPUs (AMD EPYC).", "Together these used 99 vCPU-minutes."]}}